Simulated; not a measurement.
{"property": "formation energy and charge levels of a defect in a 2D semiconductor or insulator", "host": "monolayer HfS₂ (1T)", "formula": "HfS2", "defect": "an interstitial of vanadium (V) inside the layer", "symbol": "V_i", "series": ["Interstitials in monolayer HfS₂, with what is put in changing", "Monolayers with V as an interstitial, with the host changing"], "method": "Plane-wave PAW DFT in our DFT code, on a free-standing monolayer that repeats only in its plane, with no symmetry and no vibrations. r²SCAN+rVV10 made 80 rough relaxations in a cell of 36 sites at one k-point, from different sites, remade bonds, random moves and net spins, and from the lowest neutral shapes among 120 relaxations in a learned potential. The search had no starts from the learned potential PET-MAD. In 3,051 other cases its starts gave a neutral form over 0.1 eV (4% of a typical gap) below the other first starts' in 1.0%, and such a form of another defect in 2.4%. That test covered only neutral states. r²SCAN+rVV10 relaxed the lowest few at each charge in the main cell of 108 sites at Γ, and HSE06, which has no dispersion here, relaxed the lowest few of those, and each charge's shape at the next. r²SCAN+rVV10 also tried HSE06's lowest. rev-vdW-DF2 relaxed only r²SCAN+rVV10's lowest, or failing that HSE06's. Each of these three functionals has its own lattice, which is held. Forces were brought under 0.025 eV/Å. The charges from −2 to +2 were tried. The screened hybrid is a single point on HSE06's structure. It is r²SCAN with a share of exact exchange that follows the sheet's calculated screening, from 10% at short range to 100% at long range. Spin–orbit coupling is only in the values that name it, which are single points with any moment along the normal. Each listed charge's lowest state in the main cell was tested by our DFT code's search for lower electronic states. A charged cell is corrected to a lone defect by our own form of the dielectric-slab correction (after Komsa and others, Phys. Rev. X 4, 031044), with r²SCAN+rVV10's static polarisabilities and the far atoms' potentials.", "lab_check_and_known_error": "This kind missed its lab check for levels, sites and ionisation energies, and passed it for the type of doping. The levels were measured by tunnelling in Mo and W dichalcogenides on substrates, while these sheets are free, and are themselves uncertain by 0.1 to 0.35 eV. With spin–orbit shifts added, HSE06's one-electron levels missed 21 measured depths by 0.30 eV on average (14% of the gap, against a mark of 10%), mostly by being shallower, and ordered 87% of clearly different pairs rightly. Its charge transition levels missed 12 by 0.29 eV (15%), the screened hybrid's by 0.27 (14%), and both ordered only 55% rightly. HSE06 had the measured type of doping in 24 of 26 cases, and the site, shape or spin in 10 of 14, some of them measured on thicker crystals, and two hosts' ionisation energies missed by 3% on average. Before doubtful measurements were set aside those were 25 of 29, 10 of 15 and, for three hosts, 6%. No formation energy was checked against a measurement. In r²SCAN+rVV10, and mostly in Mo and W dichalcogenides, a cell about twice as large moved formation energies and levels by 0.02 eV on average (under 1% of the mean energy or gap), though a shallow carrier's can move by 0.2. In that functional VASP repeated 49 formation energies to 0.02 eV on average (0.7% of their mean size), and 99 levels to under 0.01 eV (0.3% of the gap). In 59 cases from across this kind, a search with three times the starts found an HSE06 state that was over 0.1 eV lower (4% of a typical gap) at 10 of 195 charges, by up to 0.85 eV, though at none in a Mo or W dichalcogenide.", "definitions": "A defect counts as named while its guests stay near their sites and no other atom leaves its own by most of a bond. Other defects of the same atoms, such as swaps, weren't searched in full. Charge transition levels are thermodynamic, between the lowest shapes and spins found at each charge, and include the weakly screened energy of charging a sheet in vacuum. Of the band gaps, only the screened hybrid's and G₀W₀'s have that energy too, so a level just beyond another method's edge (a negative depth) can be inside a free sheet's gap. The screened hybrid's depths can be a few tenths of an eV too large, as its gap is mostly wider than G₀W₀'s and lacks spin–orbit coupling. A substrate or a dielectric would narrow the gap, and make donors and acceptors shallower. A carrier spreads over the cell if its mean weight on the outer half of the atoms is over 60% of that on all. A charge that is only such a carrier isn't counted, and a method that doesn't hold a charge has no value for its levels. A defect that is positive at mid-gap acts as a donor, and one that is negative as an acceptor, while a neutral one may still be a deep trap. There two charges are given where a level lies within 0.1 eV, and a neutral defect's spread carrier counts as given up. The screening length is 2π times the in-plane polarisability. One-electron levels are Kohn–Sham eigenvalues above that method's valence band, aligned by the far atoms with no charge correction. They're among the ten bands on either side of the last filled one, less those that spread over the cell. Without spin or spin–orbit coupling each holds two electrons. HSE06's solid reservoirs have r²SCAN+rVV10's cells, which are scaled to its own minimum unless they hold layers, chains or molecules. In a limit that is rich in one of the host's elements, the monolayer sets the other's, and no further compound is considered. A method in which the monolayer is unstable against its elements has no such limits. Heights count from the bent sheet, and nearest atoms are in Å from the defect's middle, with z along the normal. Moments are Hirshfeld's. A small v is a vacancy.", "notes": ["HSE06 suits metals poorly, so its formation energies that rest on metallic vanadium are less sure, though the levels don't rest on that. In HSE06, r²SCAN+rVV10 and rev-vdW-DF2 that metal has a cohesion of about 3.5, 4.9 and 5.6 eV an atom.", "In HSE06 and r²SCAN+rVV10 neutral V_i is metastable, since the same atoms are lower as another defect, which is described at the end. No barrier between them was calculated, and no other neutral value is of that form.", "V_i(0) has another spin within 0.05 eV in HSE06, so its spin is undecided.", "At the charge -2, r²SCAN+rVV10 didn't hold a further electron at the defect.", "The charge +3 wasn't tried, and may be stable too."], "host_values": {"lattice_constants_Å": {"HSE06": [3.649], "r²SCAN+rVV10": [3.633], "rev-vdW-DF2": [3.629]}, "bonds_in_HSE06_Å": {"Hf–S": [2.55]}, "band_gap_eV": {"HSE06": 2.18, "screened hybrid": 3.05, "r²SCAN+rVV10": 1.63, "rev-vdW-DF2": 1.22, "r²SCAN+rVV10 with spin–orbit coupling": 1.56, "G₀W₀ from r²SCAN, on HSE06's structure": 3.04}, "valence_band_from_the_vacuum_eV": {"HSE06": -7.06, "screened hybrid": -7.5, "r²SCAN+rVV10": -6.71, "rev-vdW-DF2": -6.52, "r²SCAN+rVV10 with spin–orbit coupling": -6.64}, "static_screening_length_in_r²SCAN+rVV10_Å": 101.8, "carriers_trapped_by_the_perfect_sheet": {"about": "In the same cells and methods, the sheet with no defect was searched for a pair of holes or of electrons that traps itself, from joined atoms and broken bonds, and in HSE06 for a single carrier, from a few distortions. A positive depth means that they are lower trapped than in the band, and a negative one that the state is metastable. No barrier to trapping was calculated, and none of this was checked against a measurement.", "states": [{"carriers": "two holes", "structure_in_HSE06": "Of the host's atoms, these have drawn together: S–S from 3.65 to 2.09 Å. Of the host's atoms, these have drawn apart: Hf–S from 2.55 to 3.66 Å (×2). The sheet bends by 0.2 Å across the cell.", "transition": "(+2/0)", "above_the_valence_band_eV": {"HSE06": -0.27, "screened hybrid": 0.06, "r²SCAN+rVV10": -0.7}}]}, "formation_energy_eV_per_formula_unit": {"HSE06": -5.32, "r²SCAN+rVV10": -5.21, "rev-vdW-DF2": -4.72}}, "formation_energy_when_neutral_eV": {"caution": "Some of these results are doubtful; see the notes after them.", "from non-magnetic bcc V": {"HSE06": 1.9, "r²SCAN+rVV10": 2.43, "rev-vdW-DF2": 2.4}, "notes_on_the_results": {"caution": ["In rev-vdW-DF2 a carrier spreads over the cell, unlike in HSE06. At the charge 0 the same atoms were 1.0 eV lower as another defect, in HSE06, which isn't counted."]}}, "energy_released_as_the_free_neutral_atom_joins_the_sheet_eV": {"HSE06": 1.62, "r²SCAN+rVV10": 2.49, "rev-vdW-DF2": 3.17}, "charge_with_the_Fermi_level_at_mid_gap": {"HSE06": "+2 or +1", "screened hybrid": "+2 or +1", "r²SCAN+rVV10": "+1", "rev-vdW-DF2": "+1"}, "charges_stable_within_the_gap": {"HSE06": [2, 1, 0], "screened hybrid": [2, 1, 0, -1]}, "charge_transition_levels": [{"transition": "(+2/+1)", "caution": "Some of these results are doubtful; see the notes after them.", "from_the_vacuum_eV": {"HSE06": -5.91, "screened hybrid": -6.0, "r²SCAN+rVV10": -6.12, "rev-vdW-DF2": -6.43, "r²SCAN+rVV10 with spin–orbit coupling": -6.11}, "above_the_valence_band_eV": {"HSE06": 1.15, "screened hybrid": 1.5, "r²SCAN+rVV10": 0.59, "rev-vdW-DF2": 0.09, "r²SCAN+rVV10 with spin–orbit coupling": 0.53}, "below_the_conduction_band_eV": {"HSE06": 1.04, "screened hybrid": 1.55, "r²SCAN+rVV10": 1.04, "rev-vdW-DF2": 1.13, "r²SCAN+rVV10 with spin–orbit coupling": 1.04}, "notes_on_the_results": {"caution": ["At the charge +2 the same atoms were 1.2 eV lower as another defect, in r²SCAN+rVV10's rough search, which isn't counted. At the charge +1 the same atoms were 0.3 eV lower as another defect, in r²SCAN+rVV10's rough search, which isn't counted."]}}, {"transition": "(+1/0)", "caution": "Some of these results are doubtful; see the notes after them.", "from_the_vacuum_eV": {"HSE06": -5.15, "screened hybrid": -5.2, "r²SCAN+rVV10": -5.31, "rev-vdW-DF2": -5.51, "r²SCAN+rVV10 with spin–orbit coupling": -5.3}, "above_the_valence_band_eV": {"HSE06": 1.91, "screened hybrid": 2.29, "r²SCAN+rVV10": 1.4, "rev-vdW-DF2": 1.01, "r²SCAN+rVV10 with spin–orbit coupling": 1.34}, "below_the_conduction_band_eV": {"HSE06": 0.27, "screened hybrid": 0.76, "r²SCAN+rVV10": 0.23, "rev-vdW-DF2": 0.22, "r²SCAN+rVV10 with spin–orbit coupling": 0.23}, "notes_on_the_results": {"caution": ["In rev-vdW-DF2 a carrier spreads over the cell, unlike in HSE06. At the charge +1 the same atoms were 0.3 eV lower as another defect, in r²SCAN+rVV10's rough search, which isn't counted. At the charge 0 the same atoms were 1.0 eV lower as another defect, in HSE06, which isn't counted."]}}, {"transition": "(0/-1)", "caution": "Some of these results are doubtful; see the notes after them.", "from_the_vacuum_eV": {"HSE06": -4.63, "screened hybrid": -4.67}, "above_the_valence_band_eV": {"HSE06": 2.43, "screened hybrid": 2.83}, "below_the_conduction_band_eV": {"HSE06": -0.25, "screened hybrid": 0.23}, "notes_on_the_results": {"caution": ["At the charge -1 the carrier is lower when spread over the cell in HSE06, where a higher state that holds it is counted. At the charge 0 the same atoms were 1.0 eV lower as another defect, in HSE06, which isn't counted. At the charge -1 the same atoms were 0.8 eV lower as another defect, in r²SCAN+rVV10's rough search, which isn't counted."]}}], "agreement_of_the_methods": "HSE06, r²SCAN+rVV10 and rev-vdW-DF2 agree on the sign of the formation energy from the elements, and span 0.53 eV, or 22% of the largest. HSE06, screened hybrid, r²SCAN+rVV10 and rev-vdW-DF2 agree on its charge at mid-gap, though a level lies close to there. From the vacuum, the 4 functionals' (+2/+1) levels span 0.52 eV, or 24% of HSE06's gap. From the vacuum, the 4 functionals' (+1/0) levels span 0.36 eV, or 16% of HSE06's gap. From the vacuum, the 2 functionals' (0/-1) levels span 0.04 eV, or 2% of HSE06's gap.", "states": [{"charge": 2, "method": "HSE06", "net_spin_μB": 3, "structure": "One Hf lies 1.16 Å along the normal and 0.53 Å sideways from a site of Hf, with 4 S at 2.39 (×3) and 2.41 Å, 1 V at 3.04 Å and 4 Hf at 3.49 (×2) and 4.02 (×2) Å. From it, that site's other neighbours are 2 S at 4.07 Å. One V lies 1.34 Å along the normal and 1.07 Å sideways from a site of Hf, with 5 S at 2.36 (×2), 2.50, 2.64 and 2.80 Å and 3 Hf at 3.04 and 3.14 (×2) Å. The sheet bends by 0.3 Å across the cell.", "largest_moments_μB": ["V 2.49", "Hf 0.09", "S 0.07", "S 0.07"], "Bader_charges_e": ["Hf +2.16", "V +1.31"], "one_electron_levels_in_the_gap_eV": {"HSE06": ["0.05: up, filled, 52% on S, 41% on V, 7% on Hf", "0.19: up, filled, 51% on S, 41% on V, 8% on Hf"], "r²SCAN+rVV10 with spin–orbit coupling": ["0.34: filled", "0.46: filled", "1.44: empty"]}, "charge_correction_eV": 2.01, "nearest_atoms": ["Hf 0.00 0.71 -1.20", "V 0.00 -0.89 1.39", "S 0.00 1.72 0.97", "S 0.00 -1.69 -0.97", "S 2.34 -0.93 1.70", "S -2.34 -0.93 1.70", "S 2.21 1.36 -1.83", "S -2.21 1.36 -1.83", "S 0.00 -3.68 1.63", "Hf 2.06 -2.96 0.26", "Hf -2.06 -2.96 0.26", "Hf -1.99 3.37 -0.14", "Hf 1.99 3.37 -0.14", "S 0.00 4.25 -1.47", "Hf 3.81 0.15 -0.04", "Hf -3.81 0.15 -0.04"], "next_states_found": [{"higher_by_eV": {"HSE06": 0.38}, "net_spin_μB": 1, "structure": "One Hf lies 1.29 Å along the normal and 0.56 Å sideways from a site of Hf, with 4 S at 2.41 (×2), 2.44 and 2.46 Å, 1 V at 2.73 Å and 4 Hf at 3.49 (×2), 4.04 and 4.06 Å. From it, that site's other neighbours are 2 S at 4.09 and 4.12 Å. One V lies 1.08 Å along the normal and 0.63 Å sideways from a site of Hf, with 4 S at 2.28 (×2), 2.36 and 2.41 Å and 3 Hf at 2.73 and 3.33 (×2) Å. The sheet bends by 0.3 Å across the cell."}]}, {"charge": 1, "method": "HSE06", "net_spin_μB": 2, "structure": "One Hf lies 1.25 Å along the normal and 0.50 Å sideways from a site of Hf, with 4 S at 2.42 (×2), 2.44 and 2.49 Å, 1 V at 2.72 Å and 4 Hf at 3.49 (×2) and 3.98 (×2) Å. From it, that site's other neighbours are 2 S at 4.11 Å. One V lies 1.14 Å along the normal and 0.62 Å sideways from a site of Hf, with 4 S at 2.35 (×2), 2.39 and 2.48 Å and 5 Hf at 2.72, 3.32 (×2) and 3.93 (×2) Å. The sheet bends by 0.3 Å across the cell.", "largest_moments_μB": ["V 1.96", "Hf -0.18", "S 0.05", "S 0.05"], "Bader_charges_e": ["Hf +1.92", "V +1.20"], "one_electron_levels_in_the_gap_eV": {"HSE06": ["0.29: up, filled, 56% on V, 36% on S, 7% on Hf", "0.62: up, filled, 46% on V, 41% on S, 13% on Hf", "1.18: down, filled, 46% on Hf, 30% on V, 24% on S"], "r²SCAN+rVV10 with spin–orbit coupling": ["0.08: filled", "0.68: filled", "0.77: filled", "0.85: filled"]}, "charge_correction_eV": 0.54, "nearest_atoms": ["Hf 0.47 -0.27 -1.31", "V -0.50 0.29 1.17", "S 1.55 -0.90 0.84", "S -1.62 0.94 -0.94", "S 0.19 2.46 1.75", "S -2.04 -1.39 1.75", "S -0.08 -2.56 -1.85", "S 2.17 1.35 -1.85", "Hf -1.73 3.25 0.30", "Hf -3.68 -0.13 0.30", "Hf 1.83 -3.30 -0.25", "Hf 3.78 0.06 -0.25", "S -3.56 2.05 1.64", "S 3.63 -2.10 -1.63", "Hf 1.87 3.21 0.01", "Hf -1.85 -3.22 0.01"], "next_states_found": [{"higher_by_eV": {"HSE06": 0.16}, "net_spin_μB": 4, "structure": "One Hf lies 1.18 Å along the normal and 0.51 Å sideways from a site of Hf, with 4 S at 2.40 (×2) and 2.47 (×2) Å, 1 V at 2.71 Å and 4 Hf at 3.49 (×2) and 3.95 (×2) Å. From it, that site's other neighbours are 2 S at 4.10 Å. One V lies 1.14 Å along the normal and 0.71 Å sideways from a site of Hf, with 4 S at 2.37 (×2), 2.47 and 2.54 Å and 3 Hf at 2.71 and 3.23 (×2) Å. The sheet bends by 0.4 Å across the cell."}]}, {"charge": 0, "method": "HSE06", "net_spin_μB": 3, "structure": "One Hf lies 1.31 Å along the normal and 0.49 Å sideways from a site of Hf, with 4 S at 2.42 (×2), 2.47 and 2.53 Å, 1 V at 2.68 Å and 4 Hf at 3.48 (×2) and 3.94 (×2) Å. From it, that site's other neighbours are 2 S at 4.15 Å. One V lies 1.01 Å along the normal and 0.66 Å sideways from a site of Hf, with 4 S at 2.36 (×2) and 2.44 (×2) Å and 5 Hf at 2.68, 3.18 (×2) and 3.84 (×2) Å. The sheet bends by 0.4 Å across the cell.", "largest_moments_μB": ["V 2.31", "Hf 0.12", "Hf 0.12", "Hf -0.08", "Hf 0.06", "Hf 0.06", "S 0.06"], "Bader_charges_e": ["Hf +1.85", "V +1.07"], "one_electron_levels_in_the_gap_eV": {"HSE06": ["0.29: up, filled, 59% on V, 23% on Hf, 18% on S", "0.55: up, filled, 56% on V, 33% on S, 11% on Hf", "1.00: up, filled, 46% on V, 34% on S, 20% on Hf", "1.39: up, filled, 46% on V, 30% on S, 24% on Hf", "1.47: down, filled, 52% on Hf, 24% on S, 23% on V"], "r²SCAN+rVV10 with spin–orbit coupling": ["0.33: filled", "0.77: filled", "0.91: filled", "1.07: filled", "1.32: filled"]}, "nearest_atoms": ["Hf 0.47 -0.27 -1.37", "V -0.52 0.30 1.05", "S 1.58 -0.92 0.81", "S -1.64 0.95 -1.01", "S 0.19 2.43 1.77", "S -2.01 -1.38 1.77", "S 2.21 1.34 -1.88", "S -0.06 -2.58 -1.88", "Hf -3.60 -0.08 0.36", "Hf -1.73 3.16 0.36", "Hf 1.86 -3.27 -0.27", "Hf 3.76 0.03 -0.26", "Hf 1.84 3.15 0.02", "Hf -1.81 -3.17 0.02", "S -3.65 2.11 1.68", "S 3.68 -2.12 -1.67"], "next_states_found": [{"higher_by_eV": {"HSE06": 0.04}, "net_spin_μB": 1, "structure": "One Hf lies 1.24 Å along the normal and 0.51 Å sideways from a site of Hf, with 4 S at 2.42 (×2), 2.44 and 2.49 Å, 1 V at 2.70 Å and 4 Hf at 3.49 (×2) and 3.98 (×2) Å. From it, that site's other neighbours are 2 S at 4.10 Å. One V lies 1.13 Å along the normal and 0.62 Å sideways from a site of Hf, with 4 S at 2.35 (×2), 2.40 and 2.48 Å and 4 Hf at 2.70, 3.32 (×2) and 3.93 Å. The sheet bends by 0.3 Å across the cell. Its moments are opposed (a broken-symmetry state), so this isn't a true gap between multiplets."}, {"higher_by_eV": {"HSE06": 0.07}, "net_spin_μB": 1, "structure": "One Hf lies 1.29 Å along the normal and 0.42 Å sideways from a site of Hf, with 4 S at 2.45 (×2), 2.48 and 2.52 Å, 1 V at 2.57 Å and 4 Hf at 3.54 (×2), 3.77 and 3.82 Å. From it, that site's other neighbours are 2 S at 4.12 Å. One V lies 1.00 Å along the normal and 0.58 Å sideways from a site of Hf, with 4 S at 2.33, 2.35, 2.39 and 2.49 Å and 5 Hf at 2.57, 3.30, 3.32, 3.67 and 3.73 Å. The sheet bends by 0.4 Å across the cell."}]}, {"charge": -1, "method": "HSE06", "net_spin_μB": 2, "structure": "One Hf lies 1.33 Å along the normal and 0.40 Å sideways from a site of Hf, with 4 S at 2.45 (×2), 2.49 and 2.56 Å, 1 V at 2.57 Å and 4 Hf at 3.54 (×2), 3.77 and 3.80 Å. From it, that site's other neighbours are 2 S at 4.14 Å. One V lies 0.91 Å along the normal and 0.67 Å sideways from a site of Hf, with 4 S at 2.34 (×2), 2.45 and 2.47 Å and 5 Hf at 2.57, 3.12, 3.14, 3.65 and 3.69 Å. The sheet bends by 0.4 Å across the cell.", "largest_moments_μB": ["V 1.88", "Hf -0.24", "Hf 0.14", "Hf 0.13"], "Bader_charges_e": ["Hf +1.71", "V +1.00"], "one_electron_levels_in_the_gap_eV": {"HSE06": ["0.34: up, filled, 62% on V, 23% on Hf, 16% on S", "0.63: up, filled, 57% on V, 32% on S, 11% on Hf", "1.23: up, filled, 40% on V, 31% on S, 29% on Hf", "1.57: up, filled, 38% on V, 32% on S, 30% on Hf", "1.49: down, filled, 51% on Hf, 27% on V, 22% on S", "1.81: down, filled, 48% on Hf, 34% on S, 18% on V"]}, "charge_correction_eV": 0.41, "nearest_atoms": ["Hf 0.43 -0.24 -1.42", "V -0.50 0.30 0.91", "S 1.61 -0.94 0.74", "S 0.16 2.37 1.79", "S -1.96 -1.33 1.78", "S -1.72 0.98 -1.12", "S 2.26 1.29 -1.95", "S 0.00 -2.60 -1.94", "Hf -1.72 3.11 0.31", "Hf -3.56 -0.07 0.32", "Hf 1.79 2.97 -0.02", "Hf -1.70 -3.07 -0.02", "Hf 3.78 -0.01 -0.33", "Hf 1.89 -3.28 -0.33", "S -3.65 2.10 1.67", "S 3.75 -2.18 -1.71"], "next_states_found": [{"higher_by_eV": {"HSE06": 0.5}, "net_spin_μB": 0, "structure": "One Hf lies 1.24 Å along the normal and 0.27 Å sideways from a site of Hf, with 4 S at 2.45 (×2), 2.48 and 2.50 Å, 1 V at 2.60 Å and 6 Hf at 3.61 (×2), 3.80 (×2) and 4.08 (×2) Å. From it, that site's other neighbours are 2 S at 4.01 Å. One V lies 0.90 Å along the normal and 1.13 Å sideways from a site of Hf, with 5 S at 2.35 (×2), 2.49, 2.67 and 2.85 Å and 5 Hf at 2.60, 2.87 (×2) and 3.80 (×2) Å. The sheet bends by 0.2 Å across the cell."}]}], "lowest_neutral_shapes_of_the_search": [{"method": "r²SCAN+rVV10, roughly, in the small cell", "above_the_lowest_eV": 0.0, "net_spin_μB": 3, "structure": "One Hf lies 1.30 Å along the normal and 0.51 Å sideways from a site of Hf, with 4 S at 2.41 (×2), 2.46 and 2.52 Å, 1 V at 2.64 Å and 4 Hf at 3.46 (×2) and 3.91 (×2) Å. From it, that site's other neighbours are 2 S at 4.11 Å. One V lies 0.98 Å along the normal and 0.69 Å sideways from a site of Hf, with 4 S at 2.32 (×2) and 2.43 (×2) Å and 5 Hf at 2.64, 3.16 (×2) and 3.82 (×2) Å. The sheet bends by 0.2 Å across the cell."}, {"method": "r²SCAN+rVV10, roughly, in the small cell", "above_the_lowest_eV": 1.36, "net_spin_μB": 3, "structure": "One Hf lies 1.15 Å along the normal and 0.68 Å sideways from a site of Hf, with 5 S at 2.38, 2.49 (×2) and 2.67 (×2) Å, 1 V at 2.52 Å and 4 Hf at 3.33 (×2), 3.87 and 3.89 Å. From it, that site's other neighbours are 1 S at 4.73 Å. One V lies 0.77 Å along the normal and 0.83 Å sideways from a site of Hf, with 5 S at 2.28, 2.43, 2.48, 2.57 and 2.59 Å and 5 Hf at 2.52, 3.05, 3.10, 3.77 and 3.84 Å. Around a taken site of Hf, S–S has closed from 3.63 to 3.03 Å and S–S has closed from 3.56 to 3.13 Å. The sheet bends by 0.2 Å across the cell."}], "the_same_neutral_atoms_as_another_defect": {"lower_by_eV": {"HSE06": 1.02, "r²SCAN+rVV10": 0.92}, "method": "HSE06", "net_spin_μB": 5, "structure": "One V lies 0.84 Å beyond the sheet's outer plane of atoms, in line with a site of S on the sheet's far side along the normal, with 3 S at 2.34 Å and 3 Hf at 3.11 Å."}, "run_times": ["r²SCAN+rVV10 single point in our DFT code (36 atoms): 14 s on 4 vCPUs (AMD EPYC).", "r²SCAN+rVV10 rough relaxations of the search, up to eight in turn, in our DFT code, 16 runs (37 atoms): 95 to 1,857 s each on 4 vCPUs (AMD EPYC 9755).", "relaxations with a learned potential, and not DFT (37 atoms): 7 s on one shared H100.", "r²SCAN+rVV10 single point in our DFT code, 5 runs (108 to 109 atoms): 43 to 176 s each on 16 vCPUs (AMD EPYC, AMD EPYC 9755, Intel Xeon 6975P-C).", "r²SCAN+rVV10 relaxation in our DFT code, 14 runs (109 atoms): 160 to 663 s each on 16 vCPUs (AMD EPYC 9755, Intel Xeon 6975P-C, Intel Xeon Platinum 8488C).", "HSE06 single point in our DFT code (108 atoms): 17 s on one H200.", "HSE06 relaxation in our DFT code, 17 runs (109 atoms): 20 to 62 s each on one H100.", "r²SCAN+rVV10 search for a lower electronic state in our DFT code, 4 runs (109 atoms): 514 to 616 s each on 16 vCPUs (AMD EPYC 9755).", "HSE06 search for a lower electronic state in our DFT code, 5 runs (109 atoms): 49 to 75 s each on one H100.", "screened hybrid single point in our DFT code (108 atoms): 38 s on one H200.", "screened hybrid single point with a search for a lower electronic state in our DFT code, 4 runs (109 atoms): 97 to 126 s each on one H100.", "rev-vdW-DF2 single point in our DFT code (108 atoms): 30 s on 16 vCPUs (AMD EPYC).", "rev-vdW-DF2 relaxation with a search for a lower electronic state in our DFT code, 4 runs (109 atoms): 258 to 415 s each on 16 vCPUs (AMD EPYC 9755, Intel Xeon 6975P-C).", "r²SCAN+rVV10 spin–orbit single point in our DFT code (108 atoms): 22 s on one H100.", "r²SCAN+rVV10 spin–orbit single point with a search for a lower electronic state in our DFT code, 3 runs (109 atoms): 42 to 53 s each on one H100."]}